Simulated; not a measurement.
{"formula": "CaLaPd5Sb2", "space_group": "P4/mmm", "property": "relaxed structure and formation energy", "method": {"name": "r²SCAN", "program": "dft", "known_error": "On compounds other than oxides and halides in our tests, it missed measured formation enthalpies by 0.06 eV per atom and volumes by 1.6% on average. Its competing phases and elements may have used any of our builds. Put on one zero, their energies agreed within 0.13 meV per atom in nine of ten, but about one magnetic run in fifty ended in another state."}, "notes": ["A learned potential took the relaxation's first steps, and DFT finished it. No distortion of lower symmetry was looked for, except any that an order of spins or orbitals brings, so the crystal may be unstable against one.", "The values with spin–orbit coupling rest on a further run, with no atom moved. All the others leave it out.", "The hull is built from a list of measured and predicted phases of these elements, in the same method. Most of those were relaxed by a learned potential and then loosely by DFT, which in a few left the potential's cell as it was.", "In our tests the cohesive energies of 22 transition metals missed by 0.4 eV per atom on average, and a compound carries its elements' errors in proportion.", "The states at the Fermi level are averaged over about 0.1 eV.", "A label such as Pd1 counts that element's sites, in the structure's order.", "Our list of phases has no other structure of this formula, so none was compared."], "structure": {"cell": {"a": 4.626, "c": 8.698}, "sites": [["Ca", "1a", 0, 0, 0], ["La", "1b", 0, 0, 0.5], ["Pd", "1c", 0.5, 0.5, 0], ["Pd", "4i", 0, 0.5, 0.2027], ["Sb", "2h", 0.5, 0.5, 0.3346]], "relaxed_in": "r²SCAN", "before_relaxation": {"source": "a calculated one from the Alexandria database", "space_group": "P4/mmm", "cell": {"a": 4.674, "c": 8.687}, "sites": [["Ca", "1a", 0, 0, 0], ["La", "1b", 0, 0, 0.5], ["Pd", "1c", 0.5, 0.5, 0], ["Pd", "4i", 0, 0.5, 0.2047], ["Sb", "2h", 0.5, 0.5, 0.3346]]}}, "values": {"formation_energy_eV_per_atom": -0.764, "energy_above_hull_meV_per_atom": 102, "cohesive_energy_eV_per_atom": 4.28, "band_gap_eV": 0.0, "states_at_fermi_level_per_eV_per_atom": 0.22, "unenhanced_sommerfeld_coefficient_mJ_per_K2_per_mol_of_atoms": 0.52, "density_g_per_cm3": 8.51, "volume_Å3_per_atom": 20.69, "magnetic_order": "none", "formation_energy_with_spin_orbit_eV_per_atom": -0.757, "band_gap_with_spin_orbit_eV": 0.0, "states_at_fermi_level_with_spin_orbit_per_eV_per_atom": 0.22, "dimensions_of_bonding": 3, "is_polar": false, "nearest_neighbours_Å": {"Pd–Sb": 2.58, "Ca–Pd": 2.91, "Pd–Pd": 2.91, "La–Pd": 3.47}, "neighbours": {"Ca": "12 Pd (8 at 2.91 and 4 at 3.27 Å) [distorted cuboctahedron]", "La": "8 Pd at 3.47 Å and 8 Sb at 3.57 Å", "Pd1": "8 Pd at 2.91 Å, 2 Sb at 2.91 Å and 4 Ca at 3.27 Å", "Pd2": "2 Sb at 2.58 Å (127° apart), 2 Ca at 2.91 Å, 6 Pd (2 at 2.91 and 4 at 3.27 Å) and 2 La at 3.47 Å", "Sb": "5 Pd (4 at 2.58 and 1 at 2.91 Å), 1 Sb at 2.88 Å and 4 La at 3.57 Å"}, "lowest_mixture_of_other_formulas": [{"formula": "Ca2Pd9Sb3", "space_group": "Cmcm", "share_of_atoms": 0.503, "formation_energy_eV_per_atom": -0.666, "structure_is_by_analogy": true}, {"formula": "LaPdSb", "space_group": "P6_3/mmc", "share_of_atoms": 0.21, "formation_energy_eV_per_atom": -1.268, "structure_is_from": "the Materials Project"}, {"formula": "La8Pd24Sb", "space_group": "Pm-3m", "share_of_atoms": 0.169, "formation_energy_eV_per_atom": -0.854, "structure_is_by_analogy": true}, {"formula": "CaPdSb", "space_group": "Pnma", "share_of_atoms": 0.118, "formation_energy_eV_per_atom": -1.014, "structure_is_from": "the Materials Project"}], "energy_above_that_mixture_meV_per_atom": 102}, "notes_on_the_results": {"notes": ["The formation energy is relative to fcc Ca, double hcp La, fcc Pd (ferromagnetic in r²SCAN, unlike the real metal; the moments lower that metal by about 10 meV per Pd atom) and rhombohedral Sb.", "No lower state came from starting with parallel spins."]}, "run_times": {"relaxation_and_ground_state": ["The learned potential PET-MAD, first guess at the structure, which DFT may not use (9 atoms): 11 s on 4 vCPUs (AMD EPYC).", "r²SCAN single point, 5 runs (9 atoms): from 14 s (75 k-points, spin-polarised) to 21 s (486 k-points) on 4 vCPUs (Intel Xeon), summing to 84 s.", "r²SCAN relaxation (9 atoms, 192 k-points, 6 steps): 23 s on 4 vCPUs (Intel Xeon).", "r²SCAN relaxation (9 atoms, 486 k-points, 6 steps): 17 s on 16 vCPUs (Intel Xeon).", "r²SCAN single point with band energies (9 atoms, 216 k-points, bands at 126 k-points): 15 s on 16 vCPUs (Intel Xeon).", "r²SCAN single point with density of states (9 atoms, 128 k-points, 1,024-point k-mesh for the density of states): 28 s on 4 vCPUs (Intel Xeon).", "r²SCAN+SOC single point with density of states (9 atoms, 128 k-points, 1,024-point k-mesh for the density of states): 42 s on 16 vCPUs (Intel Xeon).", "Together these used 29 vCPU-minutes."]}}